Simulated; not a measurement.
{"formula": "Ca6PN2Br3", "space_group": "C2/m", "property": "relaxed structure and formation energy", "method": {"name": "r²SCAN", "program": "dft", "known_error": "On compounds other than oxides and halides in our tests, it missed measured formation enthalpies by 0.06 eV per atom and volumes by 1.6% on average. Its competing phases and elements may have used any of our builds. Put on one zero, their energies agreed within 0.13 meV per atom in nine of ten, but about one magnetic run in fifty ended in another state."}, "notes": ["A learned potential took the relaxation's first steps, and DFT finished it. No distortion of lower symmetry was looked for, except any that an order of spins or orbitals brings, so the crystal may be unstable against one.", "The hull is built from a list of measured and predicted phases of these elements, in the same method. Most of those were relaxed by a learned potential and then loosely by DFT, which in a few left the potential's cell as it was.", "A label such as Ca1 counts that element's sites, in the structure's order.", "Our list of phases has no other structure of this formula, so none was compared.", "The gap in r²SCAN is typically 20 to 30% too narrow, by our tests."], "values": {"formation_energy_eV_per_atom": -1.664, "energy_above_hull_meV_per_atom": 31, "cohesive_energy_eV_per_atom": 4.12, "band_gap_eV": 2.42, "gap_is_direct": true, "least_direct_gap_eV": 2.42, "density_g_per_cm3": 3.31, "volume_Å3_per_atom": 22.52, "magnetic_order": "none", "dimensions_of_bonding": 3, "is_polar": false, "nearest_neighbours_Å": {"Ca–N": 2.49, "Ca–P": 2.76, "Ca–Br": 2.99}, "neighbours": {"Ca1": "2 N at 2.49 Å (102° apart), 1 P at 2.76 Å, 3 Br (1 at 2.99 and 2 at 3.20 Å) and 1 Ca at 3.12 Å [CaN₂PBr₃ octahedron, angles 73 to 102°]", "Ca2": "2 N at 2.49 Å (102° apart), 1 P at 2.76 Å, 3 Br (1 at 3.00 and 2 at 3.22 Å) and 1 Ca at 3.13 Å [CaN₂PBr₃ octahedron, angles 74 to 102°]", "P": "6 Ca at 2.76 Å", "N": "6 Ca at 2.49 Å", "Br1": "6 Ca (2 at 2.99 and 4 at 3.22 Å)", "Br2": "6 Ca (2 at 3.00, 2 at 3.20 and 2 at 3.22 Å)"}, "lowest_mixture_of_other_formulas": [{"formula": "Ca2NBr", "space_group": "R-3m", "share_of_atoms": 0.667, "formation_energy_eV_per_atom": -1.641, "structure_is_from": "the Materials Project"}, {"formula": "Ca2PBr", "space_group": "R-3m", "share_of_atoms": 0.333, "formation_energy_eV_per_atom": -1.804, "structure_is_by_analogy": true}], "energy_above_that_mixture_meV_per_atom": 31}, "structure": {"cell": {"a": 6.699, "b": 11.599, "c": 7.307, "beta": 107.82}, "sites": [["Ca", "4i", 0.3044, 0, 0.8164], ["Ca", "8j", 0.2443, 0.1829, 0.1841], ["P", "2a", 0, 0, 0], ["N", "4g", 0, 0.3334, 0], ["Br", "2d", 0, 0.5, 0.5], ["Br", "4h", 0, 0.164, 0.5]], "relaxed_in": "r²SCAN", "before_relaxation": {"source": "a calculated one from the Alexandria database", "space_group": "C2/m", "cell": {"a": 6.73, "b": 11.653, "c": 7.382, "beta": 107.69}, "sites": [["Ca", "4i", 0.3044, 0, 0.8172], ["Ca", "8j", 0.2438, 0.1827, 0.1834], ["P", "2a", 0, 0, 0], ["N", "4g", 0, 0.3334, 0], ["Br", "2d", 0, 0.5, 0.5], ["Br", "4h", 0, 0.1643, 0.5]]}}, "notes_on_the_results": {"notes": ["Through its 1 P, 2 N and 3 Br, each Ca shares edges with 12 Ca, and corners with 6 Ca (Ca–N/P/Br–Ca 171 to 180°).", "The formation energy is relative to fcc Ca, black P (measured enthalpies usually start from red P or else from white P, which lies higher), N₂ molecules and solid Br₂.", "No moments survive from a start with parallel spins.", "The band gap is direct, at the zone-boundary point k = (0, 1, 0). The conduction bands are as low at the zone-boundary point k = (0.5, 0.5, −0.5), to within 0.01 eV. Here k is in the reciprocal axes of the conventional cell."]}, "run_times": {"relaxation_and_ground_state": ["The learned potential PET-MAD, first guess at the structure, which DFT may not use (12 atoms): 13 s on 4 vCPUs (AMD EPYC).", "r²SCAN single point (12 atoms, 32 k-points, spin-polarised): 17 s on 4 vCPUs (Intel Xeon).", "r²SCAN single point (12 atoms, 180 k-points): 10 s on 16 vCPUs (Intel Xeon).", "r²SCAN relaxation (12 atoms, 32 k-points, 5 steps): 24 s on 4 vCPUs (Intel Xeon).", "r²SCAN single point with band energies (12 atoms, 32 k-points, bands at 83 k-points): 9 s on 16 vCPUs (Intel Xeon).", "r²SCAN single point with band energies (12 atoms, 32 k-points, bands at 27 k-points): 24 s on 4 vCPUs (Intel Xeon).", "Together these used 10 vCPU-minutes."]}}